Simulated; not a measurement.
{"formula": "Ba2LaMg9", "space_group": "R-3m", "property": "Bader charges", "method": {"name": "r²SCAN, with Bader's analysis of the density", "program": "our DFT code", "known_error": "In our tests on over 100 crystals, our DFT code's and VASP's mean charges of an element differed by 0.01 e in the median, and by about 0.3 e at most, in perchlorates, where our DFT code's match a calculation with all the electrons."}, "notes": ["Sites are numbered by element in the order of the structure's list, and are given only where an element's atoms differ by 0.05 e or more.", "A Bader charge is not an oxidation state: in a salt it's usually smaller, and in an alloy it also counts how the atoms share the space.", "Our own script averages the atoms' charges, and gives any maximum of the density on a bond between two like atoms of a non-metal or metalloid to those atoms.", "Electrons between the atoms, as in an electride, count as an atom's unless the density has a maximum there."], "values": {"mean_charges_e": {"Ba": 0.91, "La": 1.14, "Mg": -0.33}, "charges_of_unlike_sites_e": {"Mg1": -0.48, "Mg2": -1.04, "Mg3": -0.07}, "mean_basin_volumes_Å3": {"Ba": 33.0, "La": 32.9, "Mg": 29.1}}, "structure": {"cell": {"a": 6.342, "c": 31.055}, "sites": [["Ba", "6c", 0, 0, 0.1421], ["La", "3a", 0, 0, 0], ["Mg", "3b", 0, 0, 0.5], ["Mg", "6c", 0, 0, 0.3338], ["Mg", "18h", 0.1667, 0.8333, 0.2548]], "relaxed_in": "r²SCAN", "starting_structure": "a calculated one from the Alexandria database"}, "ground_state": {"method": "r²SCAN", "program": "our DFT code", "energy_above_hull_meV_per_atom": 50, "magnetic_order": "none"}, "run_times": {"this_property": ["Our DFT code, r²SCAN single point with Bader charges (12 atoms, 256 k-points): 41 s on 4 vCPUs (AMD EPYC)."]}}